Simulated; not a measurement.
{"formula": "Rb2YAcSe4", "space_group": "P2/m", "property": "spin–orbit splittings at the band edges", "method": {"name": "r²SCAN with spin–orbit coupling", "program": "dft", "known_error": "In our tests on 11 semiconductors with no atom heavier than tellurium, r²SCAN's split-off energies were typically 5% under the measured ones (in Carrier and Wei, arXiv:cond-mat/0403409), while its gaps are usually too narrow, and its spin splittings have had only one test against measurement (Sakano et al., arXiv:1205.3005)."}, "notes": ["The bands, and so the gap, were made self-consistent with spin–orbit coupling, with no atom moved.", "The crystal has an inversion, which with time reversal keeps every level twofold, so no band's spins are split.", "Coordinates of k are in the reciprocal axes of the conventional cell.", "The remaining notes are on the crystal's structure and ground state.", "The gap in r²SCAN+rVV10 is typically 20 to 30% too narrow, by our tests.", "With spin–orbit coupling a gap in r²SCAN+rVV10 is usually too narrow, so it needn't be nearer the real one than the gap without."], "structure": {"cell": {"a": 7.621, "b": 4.389, "c": 8.305, "beta": 107.67}, "sites": [["Rb", "1a", 0, 0, 0], ["Rb", "1e", 0.5, 0.5, 0], ["Y", "1f", 0, 0.5, 0.5], ["Ac", "1g", 0.5, 0, 0.5], ["Se", "2m", 0.2171, 0, 0.7], ["Se", "2n", 0.246, 0.5, 0.2924]], "relaxed_in": "r²SCAN+rVV10", "starting_structure": "a calculated one from the Alexandria database"}, "values": {"r²SCAN_gap_without_the_coupling_eV": 2.51, "r²SCAN_gap_with_the_coupling_eV": 2.37, "valence_top_at": "Γ", "conduction_bottom_at": "zone-boundary point k = (0.5, 0.5, −0.5)", "valence_spin_splitting_meV": 0, "valence_spin_splitting_coefficient_α_eV_Å": 0, "conduction_spin_splitting_meV": 0, "conduction_spin_splitting_coefficient_α_eV_Å": 0}, "ground_state": {"method": "r²SCAN+rVV10", "program": "dft", "energy_above_hull_meV_per_atom": 23, "magnetic_order": "none"}, "notes_on_the_results": {"notes": ["Without the coupling, the valence edge at Γ has three levels within 230 meV. With it, the second pair of levels there lies 175 meV lower than the first, and the third 461 meV lower. The closest fit to one threefold level has a split-off energy of 328 meV. That doesn't count as a value, since the fit misses one of the levels by 33 meV.", "Without the coupling, the conduction edge isn't a threefold level that lies clear of the other bands, so it gets no split-off energy."]}, "run_times": {"this_property": ["r²SCAN single point, 2 runs (8 atoms): 11 s (36 k-points) and 32 s (140 k-points) on 4 vCPUs (Intel Xeon).", "r²SCAN single point with band energies, 2 runs (8 atoms, 36 k-points): 20 s (bands at 21 k-points) and 47 s (bands at 96 k-points) on 4 vCPUs (Intel Xeon).", "r²SCAN+SOC single point with band energies (8 atoms, 36 k-points, with a search for the band edges over many further k-points): 1.8 min on 16 vCPUs (AMD EPYC).", "Together these used 36 vCPU-minutes."]}}